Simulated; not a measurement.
{"formula": "Li2ScIO6", "space_group": "R3", "property": "point defect", "of": {"defect": "interstitial O"}, "method": {"name": "HSE06 supercell at one k-point, with the atoms held where r²SCAN left them after a search in PBEsol, and corrected for its size", "program": "VASP 6.6.1, with our DFT code for the band gap and the permittivities, and pydefect 0.10.1 for the correction"}, "notes": ["Charges from +2 to −2 were calculated, in a supercell of 80 atoms whose images lie 10.2 Å apart. There, at one mean-value k-point, away from Γ, VASP relaxed 18 defect structures with PBEsol, and then, with r²SCAN, the best at each charge that the defect held. A relaxation stops, often at its first step in the second functional, once it is predicted to gain under 4 meV more in the first or 8 meV in the second, and that gain is counted. One that runs out of steps may have up to 50 meV left. The size correction (after Kumagai and Oba) uses a static permittivity of 13.2 to 19.9 by axis.", "VASP then ran HSE06 on six of the defect's structures and on the perfect cell, with the atoms held. Those are the states that were stable in r²SCAN or might become so, and the hybrid hasn't tested any other charge. The valence-band top is the perfect cell's highest level, moved by r²SCAN's step from its k-point to the true top, and the gap of 4.7 eV is HSE06's by our DFT code. These values leave out spin–orbit coupling, which hardly changes the ground state's gap.", "Only its likeliest places were calculated, so a lower one may have been missed. Only the nearest neighbours are listed, so longer bonds may be left out.", "The remaining notes are on the crystal's structure and ground state.", "The gap in r²SCAN is typically 20 to 30% too narrow, by our tests."], "caution": "Some of these results are doubtful; see the notes after them.", "structure": {"cell": {"a": 5.124, "c": 13.735}, "sites": [["Li", "3a", 0, 0, 0], ["Li", "3a", 0, 0, 0.4889], ["Sc", "3a", 0, 0, 0.2123], ["I", "3a", 0, 0, 0.706], ["O", "9b", 0.0116, 0.3794, 0.4465], ["O", "9b", 0.0502, 0.6836, 0.2892]], "relaxed_in": "r²SCAN", "starting_structure": "a calculated one from the Alexandria database"}, "values": {"host_band_gap_eV": 4.67, "stable_charges": [2, 0, -2], "further_charges_may_be_stable": true, "transition_levels": [{"charges": "+2/0", "above_valence_band_eV": 1.43, "below_conduction_band_eV": 3.24}, {"charges": "0/-2", "above_valence_band_eV": 3.64, "below_conduction_band_eV": 1.02}]}, "ground_state": {"method": "r²SCAN", "program": "our DFT code", "energy_above_hull_meV_per_atom": 0, "magnetic_order": "none"}, "notes_on_the_results": {"notes": ["As the Fermi level rises through the gap, the defect's charge goes from +2 to 0, then −2. (+2/0) lies 1.43 eV above the valence-band top and 3.24 eV below the conduction-band bottom. It takes more than one electron at once, but there the charge +1 lies 0.03 eV higher, so near that a negative U isn't shown. (0/−2) lies 3.64 eV above the valence-band top and 1.02 eV below the conduction-band bottom. It takes more than one electron at once (negative U), and there the charge −1 lies 0.35 eV higher.", "Counting from the valence-band top, the study from r²SCAN's energies, in the same gap, has (+2/+1) at 1.32 eV; (+1/0) at 1.50 eV; (0/−2) at 3.49 eV.", "At a charge of −2, it has 1 I at 1.97 Å, 2 Li at 1.98 to 2.03 Å, 1 Sc at 2.07 Å and 3 O at 2.25 to 2.31 Å. At a charge of 0, it has 1 O at 1.44 Å, and one O atom has moved 0.8 Å away from it. At a charge of +2, it has 2 O at 1.43 to 1.48 Å.", "At a charge of +1, HSE06 leaves a force of 1.5 eV/Å, net of any in the perfect cell, on an atom of a localised state that misses being stable by 0.03 eV, so that state might gain up to some tenths of an eV by relaxing.", "HSE06 often makes so wide a gap too narrow, by a few tenths of an eV or, in the widest, by over 2 eV, so levels may lie further from one edge or both than is given, and one just inside the true gap may be missed."], "on_the_method": {"known_error": "This sort of defect wasn't checked systematically, but donors' levels deeper than 0.1 eV were 0.3 eV from measured ones on average, and anion vacancies' 0.5 eV."}}, "run_times": {"this_property": ["Our DFT code, r²SCAN single point (10 atoms, 98 k-points): 10 s on 4 vCPUs (Intel Xeon).", "Our DFT code, HSE06 single point with band energies (10 atoms, 4×4×4 k-mesh, bands at 1 k-point): 15 s on 16 vCPUs (Intel Xeon).", "Our DFT code, r²SCAN single point with band energies (10 atoms, 6×6×6 k-mesh, bands at 4 k-points): 16 s on 4 vCPUs (Intel Xeon).", "Our DFT code, r²SCAN DFPT Γ-point phonons, permittivity and Born charges with their ground state (10 atoms, 98 k-points, further k-points of its own for the field's response): 22 s on 16 vCPUs (Intel Xeon).", "pydefect, finite-size charge corrections, 29 runs: 1 to 3 s each on 4 vCPUs (AMD EPYC), summing to 60 s.", "Its runs, timed or not, include those on the perfect crystal, and the semilocal search for the defect's structures."]}}